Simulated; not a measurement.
{"formula": "AgMg2InSe4", "space_group": "Cm", "property": "large polarons", "method": {"name": "r²SCAN+rVV10, by Fröhlich's model and Feynman's solution of it, from the band masses, the Born charges and the vibrations at Γ, with the response to a field in r²SCAN", "program": "dft", "known_error": "In our tests on six simple semiconductors and halides, the electrons' coupling lay within 20% of the value that follows from measurements in five (listed by Devreese, arXiv:cond-mat/0004497) and was half of it in CuCl (whose measured phonon we took from memory), and holes, edges of d or f bands and compounds of Pb, Bi or Po weren't tested."}, "notes": ["Spin–orbit coupling is left out. Where an edge is made of the levels of In or Se, other than s levels, it can change that carrier's mass severalfold, and the other values change with the mass.", "Masses are in electron masses, at the polar phonons' energy from each band edge, and α is the Fröhlich coupling. The model leaves out short-range forces, which can trap a carrier whatever its α.", "Here k is in the reciprocal vectors of the cell that is given.", "The remaining notes are on the crystal's structure and ground state.", "r²SCAN+rVV10 puts Cu's and Ag's filled d levels too high, so such a compound's gap is typically 0.6 to 1.1 eV too narrow, and can close."], "caution": "Some of these results are doubtful; see the notes after them.", "values": {"electron_frohlich_coupling": 0.536, "electron_polaron_binding_meV": 14, "electron_polaron_mass_m_e": 0.16, "hole_frohlich_coupling": null, "hole_polaron_binding_meV": null, "hole_polaron_mass_m_e": null, "mean_longitudinal_polar_phonon_meV": 26}, "structure": {"cell": {"a": 15.444, "b": 4.238, "c": 7.34, "beta": 117.11}, "sites": [["Ag", "2a", 0, 0, 0], ["Mg", "2a", 0.2277, 0, 0.5757], ["Mg", "2a", 0.7388, 0, 0.0929], ["In", "2a", 0.4761, 0, 0.52], ["Se", "2a", 0.1876, 0, 0.2022], ["Se", "2a", 0.413, 0, 0.7843], ["Se", "2a", 0.6687, 0, 0.6945], ["Se", "2a", 0.9296, 0, 0.2799]], "relaxed_in": "r²SCAN+rVV10", "starting_structure": "a calculated one, made by putting other elements into a structure from the Materials Project or the Crystallography Open Database and relaxing it with the learned potential PET-OMat"}, "ground_state": {"method": "r²SCAN+rVV10", "program": "dft", "energy_above_hull_meV_per_atom": 36, "magnetic_order": "none"}, "notes_on_the_results": {"notes": ["ε∞ is 5.92 and ε₀ is 9.04, and 1/ε∞ − 1/ε₀, as a mean over directions, is 0.0581. The longitudinal polar modes that screen most lie between 7 and 40 meV. One mean stands for them only roughly.", "Electrons, at Γ: the conductivity mass is 0.14, and α uses ⟨√m⟩² = 0.15. Summed over the polar modes, α is 0.54, and with a mean phonon of 26 meV the length √(ħ/2mω) is 31.7 Å. The polaron is bound by 14.0 meV, and its mass is 0.16.", "Holes, at the zone-boundary point k = (1, 0, 0): the conductivity mass is 0.75, and α uses ⟨√m⟩² = 1.2. Summed over the polar modes, α is 1.60, and with a mean phonon of 26 meV the length √(ħ/2mω) is 11.0 Å. The polaron is bound by 42.0 meV, and its mass is 1.2. With the band's anisotropy, the coupling is taken to add to the polaron's mass as α = 2.52 would in a round band. By direction and band, the masses run from about 0.28 to 9.7 or more, so one mass stands for them only roughly. None of these numbers for the holes counts as a value, since in r²SCAN+rVV10 another valley at Γ, or a flat stretch of the band, lies within 0.05 eV of their edge, and the model leaves that out.", "The lowest vibration at Γ, at 20 cm⁻¹, is too near zero to tell whether the crystal would distort.", "With so narrow a calculated gap, ε∞ and a light band's mass can be far off, and the polarons' values with them."]}, "run_times": {"this_property": ["r²SCAN+rVV10 finite-difference Γ-point phonons with their ground state (8 atoms, 200 k-points): 4.1 min on 16 vCPUs (AMD EPYC).", "r²SCAN DFPT permittivity and Born charges with their ground state (8 atoms, 200 k-points, further k-points of its own for the field's response): 84 s on 16 vCPUs (AMD EPYC).", "r²SCAN+rVV10 single point with band energies, 2 runs (8 atoms, 120 k-points, bands at 105 k-points): 13 to 14 s each on 16 vCPUs (AMD EPYC).", "r²SCAN+rVV10 single point with band energies, 2 runs (8 atoms, 120 k-points): 20 s (bands at 15 k-points) and 20 s (bands at 5 k-points) on 4 vCPUs (AMD EPYC).", "Together these used 98 vCPU-minutes."]}}